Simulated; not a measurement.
{"material": "amorphous GeTe₆", "nominal_atomic_percent": {"Ge": 14.29, "Te": 85.71}, "how_its_cells_were_made": "A learned potential (a NEP) cooled 6 melts of about 98 atoms (starting temperature 1200 K) at 0.7 K/ps, under 0.3 GPa, and another, PET-MAD, annealed them. VASP, in r²SCAN+rVV10 without spin, then relaxed each glass's atoms and volume at 0 K. The melts were cooled under a load, which was chosen to bring six trial glasses near their measured densities. So fast a quench leaves more disorder than a real glass has, and the composition may really crystallise or unmix.", "cell": "Number 3 of 6. One cell's values scatter about the glass's.", "atoms_in_the_cell": {"Ge": 14, "Te": 84}, "structure": {"method": "A learned potential's quench, last relaxed in r²SCAN+rVV10 by our DFT code.", "cubic_cell_side_angstrom": 15.244, "positions_angstrom": {"Ge": [[15.17, 12.13, 3.66], [9.18, 0.47, 12.21], [10.55, 8.81, 9.0], [10.86, 3.22, 10.07], [0.12, 12.75, 9.11], [3.52, 13.2, 3.5], [6.65, 8.97, 8.05], [6.35, 12.91, 11.48], [1.33, 4.69, 4.77], [10.07, 6.7, 0.73], [3.16, 14.93, 10.56], [13.11, 3.3, 4.36], [6.45, 5.57, 0.34], [3.58, 7.15, 8.29]], "Te": [[9.57, 7.11, 10.7], [4.19, 2.08, 5.41], [8.43, 12.55, 0.11], [8.14, 5.75, 2.29], [4.6, 13.74, 1.17], [11.7, 7.69, 6.95], [15.14, 10.63, 5.83], [8.99, 3.11, 11.93], [14.56, 8.71, 9.5], [6.66, 4.67, 9.9], [3.75, 12.66, 11.71], [0.97, 2.74, 6.44], [12.7, 12.61, 2.91], [14.04, 8.62, 2.41], [1.96, 1.67, 1.4], [4.82, 4.87, 7.8], [2.18, 1.32, 12.39], [5.52, 10.32, 6.11], [13.53, 12.27, 7.28], [4.95, 8.63, 10.0], [13.26, 0.74, 4.15], [3.87, 12.44, 7.21], [7.01, 14.7, 13.33], [8.67, 10.56, 8.59], [13.88, 6.17, 14.69], [1.2, 14.38, 3.99], [6.63, 15.12, 2.43], [3.05, 8.34, 6.0], [14.58, 3.38, 11.14], [4.82, 4.86, 11.94], [3.89, 4.69, 4.38], [10.53, 14.14, 6.73], [2.71, 3.68, 14.83], [6.09, 2.97, 15.07], [12.47, 5.19, 10.66], [11.34, 5.51, 13.88], [9.89, 4.16, 7.85], [7.78, 2.45, 7.49], [10.45, 12.48, 13.46], [9.02, 12.3, 4.68], [8.66, 8.62, 14.85], [11.31, 15.04, 13.67], [5.24, 2.3, 2.68], [3.38, 10.57, 3.4], [0.56, 12.06, 12.91], [14.44, 1.84, 1.01], [7.26, 6.45, 13.3], [11.44, 10.92, 4.82], [11.64, 8.34, 12.32], [14.41, 8.7, 13.63], [12.35, 1.14, 10.12], [7.34, 6.84, 6.65], [1.81, 14.6, 8.29], [14.12, 13.55, 11.28], [9.81, 10.45, 1.53], [5.26, 14.02, 5.32], [8.9, 2.51, 0.04], [5.15, 1.16, 9.68], [12.56, 0.85, 6.94], [11.47, 7.51, 2.79], [8.71, 0.66, 5.6], [1.55, 14.15, 14.59], [9.39, 8.22, 5.43], [13.74, 3.95, 6.88], [12.21, 10.38, 10.4], [4.66, 7.09, 1.46], [7.16, 10.46, 11.93], [13.34, 10.41, 0.47], [3.05, 9.42, 13.41], [9.64, 14.68, 9.86], [10.73, 4.06, 3.54], [3.12, 3.12, 10.37], [0.99, 5.59, 11.71], [14.8, 4.6, 2.82], [1.45, 10.54, 9.61], [0.53, 7.0, 5.67], [9.54, 1.68, 2.62], [14.16, 14.38, 0.21], [5.49, 10.44, 14.2], [1.11, 6.33, 8.98], [7.63, 10.27, 3.28], [7.0, 13.81, 9.14], [2.74, 6.79, 14.8], [1.16, 10.77, 1.75]]}}, "density": {"method": "The volume that VASP's r²SCAN+rVV10 gave after the learned potential's quench.", "known_error": "It was about 4% under the measured density in 32 chalcogenide glasses and films.", "g_per_cm3": 5.5}, "thermal_conductivity": {"method": "Calculated by the harmonic theory of Allen and Feldman, in r²SCAN+rVV10 without spin, by our plane-wave PAW DFT code. That relaxed the cell's atoms again at its volume, to 0.003 eV/Å, and found its force constants by perturbation theory, at 300 eV and Γ. They were interpolated to 4×4×4 wavevectors, with the long-ranged forces of the Born charges. A mode's diffusivity sums its couplings to the others by the heat flux, and we gave that sum's delta function a Gaussian's standard deviation of 0.27 meV, which is four spacings of the lower half of the modes. The modes have Bose–Einstein statistics, and the structure is frozen at every temperature. Anharmonicity, the long free paths of sound waves, any electrons' heat and a film's interfaces are left out.", "known_error": "It usually reads low, and it failed its check on changes. For about 35 chalcogenide glasses and films at room temperature, it gave a median of about 0.75 of the measured value, and 0.6 to 1.15 for eight in ten. Most bulk selenides read about 0.7, as did Ge₂Sb₂Te₅, the best-measured film, while one laboratory's films and two Te-rich glasses mostly read high. It followed the changes among bulk Ge–Ga–Se glasses, but among like tellurides it did worse than assuming none. Other temperatures are unchecked, and many such glasses soften or crystallise below 600 K.", "at_300_k_w_per_m_k": 0.133, "along_x_y_and_z_at_300_k_w_per_m_k": [0.138, 0.134, 0.128], "by_temperature_w_per_m_k": {"100 K": 0.127, "150 K": 0.131, "200 K": 0.132, "250 K": 0.133, "300 K": 0.133, "400 K": 0.134, "500 K": 0.134, "600 K": 0.134}}, "dielectric_response": {"method": "Perturbation theory in r²SCAN+rVV10 by our DFT code, on one shifted k-point, with the ions' part from the harmonic modes at Γ. One soft mode can dominate that part in a cell.", "known_error": "These weren't checked against measurements, and defect levels in a quenched cell's gap can inflate them. In 99 chalcogenide cells the electronic constant was a median 6% above that of a method in VASP, and the static one 9%. In this cell, the program warned that the k-points may be too few for this response.", "electronic_dielectric_constant": 17.3, "static_dielectric_constant": 37.2, "mean_born_charges_e": {"Ge": 2.12, "Te": -0.35}}, "run_times": ["r²SCAN+rVV10 relaxation, perturbation theory with a field and Allen–Feldman sums in our DFT code (98 atoms): 3,601 s on 16 vCPUs (AMD EPYC)."]}